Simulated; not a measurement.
{"step": "Si–H–Ge → Si–Ge + H on a nearby anion, in a cell of charge +1", "site": "one of the stack's own Si–Ge bonds", "place": "0.2 Å into the amorphous SiO₂ from interface 2, Ge(001) under SiO₂", "stack": "SiO₂ on Ge(001)", "series": ["the reactions of one bond (at Ge8–Si100, one of the stack's own Si–Ge bonds) in a stack of SiO₂ on Ge(001), by the reagent"], "model": "The clean cell has 201 atoms and is 11.4 × 11.4 Å in the plane. It repeats 17 Å of Ge and 12 Å of amorphous SiO₂, with no vacuum. In the plane the Ge has r²SCAN's lattice constant (a = 5.677 Å). The film is one small, fully bonded network of about 2.2 g/cm³, which stands in for the glass. The channel's atoms with one, two and three bonds to O number 2, 5 and 0 at interface 1, and 2, 6 and 0 at interface 2. The cell is one of 48 networks that were annealed by switching bonds under a model of springs, with four H atoms on chosen sorts of site. The learned potential PET-MAD relaxed the lowest, and r²SCAN chose among eight for a low energy, a clean gap, a small field in the channel and a usual density. The cell was aged until 47 anneals and pushes with PET-MAD proposed nothing that r²SCAN put 0.01 eV lower. r²SCAN then relaxed its atoms and its period. A real interface has many local structures, and this is only one.", "method": "Plane-wave PAW DFT in our DFT code, with waves that fade out about a cutoff of 510 eV and end at 561, the one k-point (¼, ¼, ¼) and 0.01 eV of Gaussian smearing. A model of springs sketched routes for this step, with its possible partners and the sides from which they meet. A learned potential followed those, and proposed 4 routes. The meta-GGA r²SCAN took a single point at each one's top, and relaxed the ends of the lowest 3, with all atoms free in a fixed lattice. It ran a climbing-image nudged elastic band of five inner images on 2 of them, and the one with about the lowest top is given, with a preference for the named bonds and for low ends. The screened hybrid HSE06 then relaxed that route's ends and band again. The values in the double range-separated hybrid HISS are single points on HSE06's structures. A charge's periodic images are removed by this study's own solution of Komsa and Pasquarello's model for layered dielectrics. A band edge is the bulk's in the same functional, lined up by the potential in its layer. Every functional's start, top and end were solved with a search for lower electronic states. This is one step at one site of one model, and another mechanism can be lower. The energies have no vibrations, tunnelling or temperature.", "known_errors": "Against 10 measured activation energies of H₂'s reaction with dangling bonds and of the H's loss, with zero-point terms, HSE06 was 0.35 eV off on average (16% of their size). That missed our marks, but beat predicting no change between like cases. The others' mean misses were: HISS 0.36 eV (17%), r²SCAN 0.39 eV (18%). At the Si and Ge of a channel, its barriers counted from H₂ in the gas were on average 0.33 eV too low (21%), and its energies to free an H atom 0.48 eV too high (18%). Some of the measured barriers count from H₂ dissolved in the oxide, which could move that first error by 0.1 eV (6%) either way. Those are all in Si, SiGe, SiC or SiO₂, and no other material's, passivant's or step's energy was checked. In 162 cases drawn at random, a wider search from another seed found a top over 0.1 eV lower in r²SCAN for 11, by up to 1.05 eV (65% of its barrier). In 124 cases, VASP's r²SCAN barrier on the same structures differed by 0.01 eV on average (0.9%).", "notes": ["In HSE06 and r²SCAN the program warned that an end may lie above its minimum, which would make the barrier from it too low.", "In HSE06 the path passes a well of at least 0.77 eV, so it is more than one step, and only one of its tops was climbed.", "In HSE06 the path dips at least 0.21 eV under its end on that side of the top, so the barrier from that dip is higher.", "In r²SCAN the path passes a well of at least 0.89 eV, so it is more than one step, and only one of its tops was climbed.", "In r²SCAN the path dips at least 0.36 eV under its end on that side of the top, so the barrier from that dip is higher.", "In r²SCAN another route's end, with the products placed otherwise, lies 0.81 eV under this one's, so the barrier from there is that much higher."], "conventions": "The reaction energy is the end's less the start's. Each is this route's own local minimum, with the reactants or the products side by side, and their lowest form can lie well under it. Atoms keep their numbers in the clean stack, but for added ones and the site's own H, which follow those, and z runs across the layers. Each near atom is given in one periodic image, so a bond may cross the cell's edge. An IAO charge is an atom's charge in our DFT code's intrinsic atomic orbitals. This thin cell's gap is wider than the bulk's, so it can hold a carrier on atoms that it would leave in a thick layer.", "bonds_in_HSE06": {"broken": ["Ge8–H202", "Si100–H202"], "formed": ["Ge8–Si100", "O132–H202"]}, "barrier_eV": {"HSE06": 1.16, "HISS": 1.3, "r²SCAN": 1.08}, "reverse_barrier_eV": {"HSE06": 0.82, "HISS": 0.95, "r²SCAN": 0.64}, "reaction_energy_eV": {"HSE06": 0.33, "HISS": 0.34, "r²SCAN": 0.44}, "agreement_of_the_functionals": {"spread_of_the_barrier": "0.22 eV, or 19% of HSE06's barrier", "all_give_the_reaction_energy_one_sign": true}, "paths": {"HSE06": {"distance_along_it_angstrom": [0.0, 0.87, 1.95, 3.13, 3.75, 4.96, 5.91], "uncorrected_energy_eV": [0.0, 0.13, 1.17, 0.11, 0.1, 0.86, 0.31], "lengths_angstrom": {"Ge8–Si100": [3.01, 3.03, 2.56, 2.37, 2.38, 2.38, 2.38], "Ge8–H202": [1.76, 1.69, 1.57, 1.76, 1.77, 2.11, 2.66], "Si100–H202": [1.55, 1.58, 2.1, 2.96, 3.09, 3.48, 4.09], "O132–H202": [3.43, 3.14, 2.8, 2.71, 2.49, 1.21, 0.98]}}, "r²SCAN": {"distance_along_it_angstrom": [0.0, 0.98, 1.9, 2.97, 3.83, 5.12, 6.08], "uncorrected_energy_eV": [0.0, 0.21, 1.1, 0.2, 0.06, 0.95, 0.42], "lengths_angstrom": {"Ge8–Si100": [3.02, 3.01, 2.55, 2.37, 2.38, 2.38, 2.38], "Ge8–H202": [1.76, 1.68, 1.57, 1.73, 1.76, 2.09, 2.66], "Si100–H202": [1.56, 1.6, 2.1, 2.87, 3.07, 3.46, 4.08], "O132–H202": [3.44, 3.1, 2.76, 2.66, 2.61, 1.28, 0.98]}}}, "hydrogen's_vibrations_in_r²SCAN": {"moving_atoms_with_all_others_held": ["H202"], "harmonic_modes_per_cm": {"start": [628, 1061, 1951], "top": ["317i", 707, 1848], "end": [267, 1100, 3184]}, "zero_point_energy_to_add_eV": {"barrier": {"H": -0.067, "D": -0.048}, "reverse_barrier": {"H": -0.124, "D": -0.088}, "reaction_energy": {"H": 0.056, "D": 0.04}}}, "rates": {"about": "Estimates as (kT/h) exp(−barrier/kT), with any zero-point term above, and with no entropy or tunnelling. They are for atoms that already lie as at that end, so the supply of a reactant isn't in them. A barrier under 0.15 eV has none, nor has a path with no top between its ends, or an end that is held or that lies over a dip. The isotope ratio is from the harmonic partition functions of the modes above. An error of 0.1 eV is a factor of 18 at 125 °C, and of 6 at 400 °C.", "forward at 125 °C": {"log10_per_second": {"HSE06": -0.9, "HISS": -2.7, "r²SCAN": 0.1}, "spread_in_decades": 2.8, "rate_over_that_with_D_for_every_moving_H": 1.9}, "forward at 400 °C": {"log10_per_second": {"HSE06": 5.0, "HISS": 3.9, "r²SCAN": 5.6}, "spread_in_decades": 1.7, "rate_over_that_with_D_for_every_moving_H": 1.6}}, "electrons_in_HSE06": {"gap of Ge, eV": 0.67, "start": {"iao_charges": {"H202": -0.16, "Ge8": 0.73, "Si100": 1.38, "O132": -0.96}}, "top": {"iao_charges": {"H202": 0.04, "Ge8": 0.45, "Si100": 1.3, "O132": -0.96}, "localised orbitals over the valence edge of Ge": [{"eV": 0.54, "spin": "both", "filling": 0.0, "largest_shares": {"H202": 0.14, "Ge11": 0.11, "Si100": 0.11, "Ge14": 0.1}}]}, "end": {"iao_charges": {"H202": 0.39, "Ge8": 0.39, "Si100": 1.21, "O132": -0.76}}}, "ends_in_HSE06": {"start": [{"atom": "H202", "bonds_angstrom": {"Si100": 1.554, "Ge8": 1.763}, "bond_angles_degrees": [130.3]}, {"atom": "Ge8", "bonds_angstrom": {"H202": 1.763, "O145": 1.778, "Ge14": 2.432, "Ge11": 2.498}, "bond_angles_degrees": [79.5, 107.1, 111.6, 115.6, 119.1, 120.2]}, {"atom": "Si100", "bonds_angstrom": {"H101": 1.465, "H202": 1.554, "O150": 1.596, "O140": 1.598}, "bond_angles_degrees": [97.3, 102.8, 105.1, 115.0, 116.0, 116.9]}, {"atom": "O132", "bonds_angstrom": {"Si118": 1.639, "Si124": 1.644}, "bond_angles_degrees": [130.4]}], "end": [{"atom": "H202", "bonds_angstrom": {"O132": 0.979}}, {"atom": "Ge8", "bonds_angstrom": {"O145": 1.831, "Si100": 2.377, "Ge14": 2.433, "Ge11": 2.597}, "bond_angles_degrees": [99.8, 105.0, 107.7, 111.8, 112.0, 120.3]}, {"atom": "Si100", "bonds_angstrom": {"H101": 1.477, "O150": 1.599, "O140": 1.622, "Ge8": 2.377}, "bond_angles_degrees": [91.9, 110.0, 110.5, 112.7, 114.1, 116.6]}, {"atom": "O132", "bonds_angstrom": {"H202": 0.979, "Si124": 1.759, "Si118": 1.767}, "bond_angles_degrees": [112.0, 113.4, 132.4]}]}, "near_atoms_in_HSE06_angstrom": {"start": {"H202": [-0.77, 0.97, -0.72], "Ge8": [-0.28, 1.35, 0.93], "Si100": [-1.77, -0.09, -1.25], "H101": [-0.92, -0.95, -2.08], "O150": [-2.21, -0.68, 0.17], "Ge11": [0.98, -0.36, 2.24], "O145": [0.6, 2.61, 0.03], "O132": [2.61, 1.06, -0.17], "Ge3": [2.23, -2.1, 1.09], "Si118": [1.98, 2.43, -0.82], "O187": [3.18, -1.53, -0.28], "O140": [-2.88, 0.74, -2.04], "Si124": [3.58, -0.09, -0.83], "O185": [1.87, 2.14, -2.41], "Ge14": [-1.94, 2.48, 2.3], "Ge7": [-3.35, -1.9, 0.85], "O190": [3.34, -0.07, -2.42], "Si106": [2.7, 1.09, -3.35], "Ge19": [2.42, 1.04, 3.68], "O191": [2.83, 3.76, -0.58], "Si113": [-3.25, 0.81, -3.64], "O192": [-2.78, -0.6, -4.25], "O181": [5.08, 0.34, -0.44], "Ge10": [3.92, 2.47, 2.35], "Ge4": [5.56, 1.2, 1.03]}, "top, those over 0.1 Å from the start": {"H202": [0.0, 0.0, 0.0], "Ge8": [-0.47, 1.36, 0.64], "Si100": [-1.75, 0.06, -1.15], "H101": [-0.81, -0.63, -2.05], "O150": [-2.33, -0.78, 0.07], "Ge11": [0.91, -0.29, 2.27], "O145": [0.48, 2.62, -0.18], "Si118": [1.92, 2.47, -0.91], "O187": [3.08, -1.49, -0.28], "O140": [-2.82, 0.92, -1.98], "O185": [1.91, 2.19, -2.5], "Ge7": [-3.44, -1.95, 0.82], "O192": [-2.75, -0.6, -4.08]}, "end, those over 0.1 Å from the start": {"H202": [2.03, 0.79, 0.56], "Ge8": [-0.58, 1.29, 0.63], "Si100": [-1.63, 0.08, -1.12], "H101": [-0.61, -0.49, -2.02], "O150": [-2.22, -0.99, -0.09], "Ge11": [0.79, -0.26, 2.21], "O145": [0.48, 2.58, -0.13], "O132": [2.53, 1.09, -0.24], "Ge3": [2.13, -2.05, 1.18], "Si118": [1.84, 2.55, -0.94], "O187": [3.15, -1.48, -0.19], "O140": [-2.76, 0.87, -1.97], "Ge7": [-3.41, -1.96, 0.77], "Si113": [-3.16, 0.82, -3.55], "O192": [-2.72, -0.62, -4.1], "O181": [5.03, 0.44, -0.47]}}, "other_routes_in_r²SCAN": ["Its top lies 0.16 eV over the given one's."], "run_times": ["r²SCAN relaxation in our DFT code (201 atoms): 65 s on 16 vCPUs (AMD EPYC).", "r²SCAN single point with a search for lower states in our DFT code, 4 runs (201 to 202 atoms): 143 to 647 s each on 16 vCPUs (AMD EPYC, Intel Xeon).", "sketches of the reaction's routes from a model of springs: 4 s on 2 vCPUs (AMD EPYC).", "searches for saddles and their ends with a learned potential, and not DFT (202 atoms): 28 s on one shared H100.", "r²SCAN single point in our DFT code, 4 runs (202 atoms): 64 to 120 s each on 16 vCPUs (AMD EPYC, Intel Xeon).", "r²SCAN relaxation of a reaction's end in our DFT code, 8 runs (202 atoms): 86 to 256 s each on 16 vCPUs (AMD EPYC, AMD EPYC 9755, Intel Xeon).", "r²SCAN elastic band in our DFT code, 2 runs (202 atoms): 1,216 to 3,240 s each on 16 vCPUs (Intel Xeon).", "HSE06 relaxation in our DFT code (201 atoms): 404 s on 16 vCPUs (AMD EPYC).", "HSE06 single point with a search for lower states in our DFT code (201 atoms): 45 s on one H200.", "HSE06 relaxation of a reaction's end in our DFT code, 2 runs (202 atoms): 280 to 418 s each on 16 vCPUs (AMD EPYC).", "HSE06 elastic band in our DFT code (202 atoms): 2,119 s on 32 vCPUs (AMD EPYC).", "HSE06 single point with a search for lower states in our DFT code, 3 runs (202 atoms): 820 to 1,705 s each on 32 vCPUs (AMD EPYC, AMD EPYC 9755, Intel Xeon).", "HISS single point with a search for lower states in our DFT code, 3 runs (202 atoms): 815 to 1,354 s each on 32 vCPUs (AMD EPYC, AMD EPYC 9755).", "HISS single point with a search for lower states in our DFT code (201 atoms): 64 s on one H200.", "r²SCAN displacements of hydrogen in our DFT code, 3 runs (202 atoms): 264 to 408 s each on 16 vCPUs (AMD EPYC, AMD EPYC 9755, Intel Xeon)."]}